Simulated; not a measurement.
{"formula": "Ag2Au6Si", "space_group": "P-62m", "property": "band gap", "method": {"name": "HSE06, without phonons or spin–orbit coupling", "program": "dft", "known_error": "In our tests HSE06 closed several narrow gaps, of up to 0.3 eV, and an optical one of 0.75 eV. A zero can also be false where the real crystal has a lower symmetry."}, "structure": {"cell": {"a": 7.989, "c": 2.831}, "sites": [["Ag", "2c", "1/3", "2/3", 0], ["Au", "3f", 0.2697, 0, 0], ["Au", "3g", 0.6039, 0, 0.5], ["Si", "1b", 0, 0, 0.5]], "relaxed_in": "r²SCAN", "starting_structure": "a calculated one from the Alexandria database"}, "values": {"band_gap_eV": 0.0, "band_gap_with_spin_orbit_eV": null}, "ground_state": {"method": "r²SCAN", "program": "dft", "energy_above_hull_meV_per_atom": 77, "band_gap_eV": 0.0, "band_gap_with_spin_orbit_eV": 0.0, "magnetic_order": "none"}, "notes_on_the_results": {"notes": ["HSE06 with spin–orbit coupling wasn't run, since so plain a metal would have no gap with it either."]}, "run_times": {"this_property": ["HSE06 single point with band energies (9 atoms, 160 k-points, bands at 3 k-points): 58 s on 16 vCPUs (AMD EPYC)."]}}